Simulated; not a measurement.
{"formula": "BiIn2GaS6", "space_group": "P2_1/m", "property": "effective masses", "method": {"name": "r²SCAN+rVV10 without spin–orbit coupling or phonons, as the bare bands' conductivity masses, averaged over each edge's carriers at 300 K", "program": "The DFT code and BoltzTraP2 26.3.1", "known_error": "Without spin–orbit coupling, masses in compounds of Tl, Pb, Bi, Po or At can be far off, and in our tests on two lead chalcogenides were about four times the measured ones or more."}, "notes": ["The layers lie in the bc plane.", "By the lengths of its bonds it only just counts as layered, so the mass within its layers needn't be that of separate sheets.", "A carrier's mass is the harmonic mean over directions.", "The distance to the next band is the least at one k-point, among the states within 0.1 eV of the edge.", "Spin–orbit coupling on its heavy atoms can change the masses markedly.", "Coordinates of k are in the reciprocal axes of the conventional cell.", "The remaining notes are on the crystal's structure and ground state.", "Without spin–orbit coupling, the gap in r²SCAN+rVV10 of a compound of Pb, Bi or Po can be far wider than the real one, as it is in PbTe and Bi₂Te₃.", "With spin–orbit coupling a gap in r²SCAN+rVV10 is usually too narrow, so it needn't be nearer the real one than the gap without."], "caution": "Some of these results are doubtful; see the notes after them.", "values": {"electron_mass_mₑ": 0.51, "electron_masses_by_direction_mₑ": {"along b": 0.33, "at 3° from a": 0.56, "at 3° from the normal to the ab plane": 0.86}, "electron_mass_within_layers_mₑ": 0.46, "electron_density_of_states_mass_mₑ": 0.96, "effective_density_of_conduction_states_at_300_K_per_cm3": 2.3e+19, "conduction_bottom_at": "near k = (0.2, 0, 0.03)", "distance_to_the_next_conduction_band_eV": 0.0, "hole_mass_mₑ": 1.6, "hole_masses_by_direction_mₑ": {"along [101]": 1.1, "along b": 1.2, "at 6° from [10−1]": 6.9}, "hole_mass_within_layers_mₑ": 1.6, "hole_density_of_states_mass_mₑ": 4.4, "effective_density_of_valence_states_at_300_K_per_cm3": 2.3e+20, "valence_top_at": "near k = (0.45, 0.25, −0.47)", "distance_to_the_next_valence_band_eV": 0.06}, "structure": {"cell": {"a": 11.186, "b": 3.8, "c": 12.283, "beta": 116.81}, "sites": [["Bi", "2e", 0.0936, 0.25, 0.388], ["In", "2e", 0.2401, 0.25, 0.7764], ["In", "2e", 0.4498, 0.25, 0.3563], ["Ga", "2e", 0.6666, 0.25, 0.9058], ["S", "2e", 0.0109, 0.25, 0.7803], ["S", "2e", 0.2381, 0.25, 0.1309], ["S", "2e", 0.4584, 0.25, 0.7336], ["S", "2e", 0.6418, 0.25, 0.0769], ["S", "2e", 0.656, 0.25, 0.5688], ["S", "2e", 0.8593, 0.25, 0.396]], "relaxed_in": "r²SCAN+rVV10", "starting_structure": "a calculated one from the Materials Project"}, "ground_state": {"method": "r²SCAN+rVV10", "program": "dft", "energy_above_hull_meV_per_atom": 0, "magnetic_order": "none"}, "notes_on_the_results": {"notes": ["HSE06 puts the valence top at Γ, so the holes' masses may differ from these."]}, "run_times": {"this_property": ["r²SCAN+rVV10 single point with band energies, 6 runs (20 atoms, 24 k-points): from 12 s (bands at 39 k-points) to 59 s (bands at 320 k-points) on 16 vCPUs (AMD EPYC), summing to 3.2 min.", "r²SCAN+rVV10 single point with band energies (20 atoms, 24 k-points, bands at 2 k-points): 29 s on 4 vCPUs (Intel Xeon).", "BoltzTraP2, band interpolation and Boltzmann transport (20 atoms, 12 bands, 785 irreducible k-points): 36 s on 4 vCPUs (AMD EPYC).", "Together these used 56 vCPU-minutes."]}}